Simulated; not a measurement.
{"formula": "Ca3Si2P4", "space_group": "P2_1/c", "property": "orbital make-up of the electronic states", "method": {"name": "r²SCAN, with Löwdin's projections of the states", "program": "our DFT code", "known_error": "In our tests on 61 crystals, our DFT code and VASP agreed within 0.05 eV on a centre and 1 point on a share nine times in ten, but another choice of orbitals often changes a share by 10 to 60% of itself, and typically moves a centre by 0.1 eV, or by 0.3 for an early metal's d and 0.7 for a metal's p."}, "notes": ["Our DFT code projects the states on free atoms' orbitals, made orthogonal by Löwdin's method, and our own script averages over energy, so counts and shares are approximate.", "A shell's centre is the mean energy of the middle 80% of its filled states, over all its element's atoms, and its marks are the means around their 10% and 90% points. Its count includes its share of the bonds, so a formally empty shell has one too.", "Energies are from the valence-band top, and states are counted down to −17 eV. A shell may have gaps between its marks, so its centre is a mean and needn't be a level. Weight in a distant band can pull a mark far out, and the centre too.", "The shares of the highest filled and the lowest empty state are means over any states that are degenerate with them. Those within 0.3 eV can differ, since a flatter band nearby can outweigh that state.", "The rest of the states lies in shells that aren't named, such as most elements' outer s, or in no orbital, as between the atoms. Most metals' empty p shells aren't projected on, so their neighbours' counts and shares take in part of that weight.", "The empty d shell of Ca is projected on for the shares, and not for the counts.", "The d shell of Ca is wide enough to take in part of the neighbours' states, so its weight in the filled states can be too high.", "The remaining notes are on the crystal's structure and ground state.", "The gap in r²SCAN is typically 20 to 30% too narrow, by our tests."], "structure": {"cell": {"a": 7.092, "b": 17.241, "c": 6.931, "beta": 111.77}, "sites": [["Ca", "4e", 0.2168, 0.1837, 0.012], ["Ca", "4e", 0.256, 0.0623, 0.5117], ["Ca", "4e", 0.2613, 0.5581, 0.5046], ["Si", "4e", 0.212, 0.6282, 0.0287], ["Si", "4e", 0.316, 0.7416, 0.9145], ["P", "4e", 0.0102, 0.5615, 0.7563], ["P", "4e", 0.0453, 0.686, 0.2216], ["P", "4e", 0.4927, 0.5681, 0.2389], ["P", "4e", 0.4992, 0.6994, 0.7234]], "relaxed_in": "r²SCAN", "starting_structure": "a calculated one from the Materials Project"}, "values": {"filled_shells": {"Si 3p": {"electrons_per_atom": 2.5, "centre_eV": null, "lower_mark_eV": null, "upper_mark_eV": -1.8}, "P 3p": {"electrons_per_atom": 4.4, "centre_eV": -2.21, "lower_mark_eV": -5.1, "upper_mark_eV": -0.8}}, "shares_within_0.3_eV_of_the_valence_band_top_percent": {"P 3p": 74, "Ca 3d": 9, "Si 3p": 9, "the rest": 8}, "shares_within_0.3_eV_of_the_conduction_band_bottom_percent": {"Ca 3d": 57, "P 3p": 15, "Si 3p": 9, "the rest": 20}, "shares_of_the_highest_filled_state_percent": {"P 3p": 76, "Si 3p": 9, "Ca 3d": 8, "the rest": 7}, "shares_of_the_lowest_empty_state_percent": {"Ca 3d": 59, "P 3p": 15, "Si 3p": 8, "the rest": 18}}, "ground_state": {"method": "r²SCAN", "program": "our DFT code", "energy_above_hull_meV_per_atom": 0, "magnetic_order": "none"}, "notes_on_the_results": {"notes": ["Part of Si 3p lies far down, among the s bands, which pull its lower mark down to −10.6 eV, and can pull its centre too, which comes out at −5.12 eV, so neither is given as a value."]}, "run_times": {"this_property": ["Our DFT code, r²SCAN single point with density of states, 2 runs (36 atoms, 48 k-points, 324-point k-mesh for the density of states): 1.9 to 2.0 min each on 16 vCPUs (AMD EPYC).", "Of these, the runs added for the analysis of the shells (methods run: r²SCAN) used 31 vCPU-minutes.", "Of these, the runs added for the analysis of the band edges (methods run: r²SCAN) used 32 vCPU-minutes.", "A calculation may also rest on runs that weren't added for it."]}}